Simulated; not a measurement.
{"formula": "Ba2ZrTiO6", "space_group": "Fm-3m", "property": "point defect", "of": {"defect": "Nb on Ti's site"}, "method": {"name": "HSE06 supercell at one k-point, with the atoms held where r²SCAN left them after a search in PBEsol, and corrected for its size", "program": "VASP 6.6.1, with our DFT code for the band gap and the permittivities, and pydefect 0.10.1 for the correction", "known_error": "Twenty donors' levels were 0.13 eV from measured ones on average, but the eight deeper than 0.1 eV were 0.3 off and the worst 1.2."}, "notes": ["Charges from +1 to −1 were calculated, in a supercell of 60 atoms whose images lie 10.0 Å apart. There, at one mean-value k-point, away from Γ, VASP relaxed seven defect structures with PBEsol, and then, with r²SCAN, the best at each charge that the defect held. A relaxation stops, often at its first step in the second functional, once it is predicted to gain under 4 meV more in the first or 8 meV in the second, and that gain is counted. One that runs out of steps may have up to 50 meV left. The size correction (after Kumagai and Oba) uses a static permittivity of 130.", "Only the nearest neighbours are listed, so longer bonds may be left out.", "In such a compound of Ti, HSE06's gap may be too wide as well as too narrow, and the levels' depths err with it.", "The remaining notes are on the crystal's structure and ground state.", "The gap in r²SCAN is typically 20 to 30% too narrow, by our tests."], "caution": "Some of these results are doubtful; see the notes after them.", "structure": {"cell": {"a": 8.191}, "sites": [["Ba", "8c", 0.25, 0.25, 0.25], ["Zr", "4a", 0, 0, 0], ["Ti", "4b", 0.5, 0.5, 0.5], ["O", "24e", 0.2573, 0, 0]], "relaxed_in": "r²SCAN", "starting_structure": "a calculated one from the Open Quantum Materials Database"}, "values": {"host_band_gap_eV": 3.87, "stable_charges": [1, 0], "further_charges_may_be_stable": true, "transition_levels": [{"charges": "+1/0", "above_valence_band_eV": 3.78, "below_conduction_band_eV": 0.09}]}, "ground_state": {"method": "r²SCAN", "program": "our DFT code", "energy_above_hull_meV_per_atom": 1, "magnetic_order": "none"}, "notes_on_the_results": {"notes": ["VASP then ran HSE06 on two of the defect's structures and on the perfect cell, with the atoms held. Those are the states that were stable in r²SCAN or might become so, and the hybrid hasn't tested any other charge. The valence-band top is the perfect cell's highest level, moved by r²SCAN's step from its k-point to the true top, and the gap of 3.9 eV is HSE06's by our DFT code.", "As the Fermi level rises through the gap, the defect's charge goes from +1 to 0. (+1/0) lies 3.78 eV above the valence-band top and 0.09 eV below the conduction-band bottom. No negative state was found to be stable in the gap (but no starting structure put a second electron into the first one's distortion).", "Counting from the valence-band top, the study from r²SCAN's energies, in the same gap, has (+1/0) at 3.77 eV. That study's energy at a charge of 0 isn't plain r²SCAN's, whose self-interaction tends to spread a carrier. The trapped electron's energy is taken from its orbital, as calculated in the same structure without that carrier. Not all of that study's levels are settled.", "At a charge of +1, it has 6 O at 2.00 Å, where Ti had 6 O at 1.99 Å. At a charge of 0, with one unpaired electron and 66% of the atoms' spin on one Nb, it has 6 O at 2.01 to 2.05 Å, where Ti had 6 O at 1.99 Å.", "Where Nb has a partly filled d or f shell, its levels are less sure, since its structures and spins are r²SCAN's, and a hybrid too can misplace such a shell. At a charge of −1 the extra electrons spread widely from each of the search's usual starting structures that settled in PBEsol, whose conduction band lies too low. So three distorted starting structures were relaxed again at a k-point where that band lies 0.11 eV higher. None gave a settled structure with those electrons localised in the gap. A DX centre isn't ruled out."]}, "run_times": {"this_property": ["Our DFT code, r²SCAN single point (10 atoms, 4×4×4 k-mesh): 6 s on 4 vCPUs (AMD EPYC).", "Our DFT code, HSE06 single point (10 atoms, 4×4×4 k-mesh): 10 s on 16 vCPUs (AMD EPYC).", "Our DFT code, r²SCAN single point with band energies (10 atoms, 5×5×5 k-mesh, bands at 4 k-points): 5 s on 4 vCPUs (AMD EPYC).", "Our DFT code, r²SCAN DFPT Γ-point phonons, permittivity and Born charges with their ground state (10 atoms, 5×5×5 k-mesh, further k-points of its own for the field's response): 14 s on 16 vCPUs (AMD EPYC).", "pydefect, finite-size charge corrections, 11 runs: 2 to 4 s each on 4 vCPUs, summing to 31 s.", "Its runs, timed or not, include those on the perfect crystal, and the semilocal search for the defect's structures."]}}